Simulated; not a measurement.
{"formula": "Sr7Y6F31", "space_group": "R3", "property": "electric field gradients and quadrupole couplings", "method": {"name": "r²SCAN", "program": "dft", "known_error": "In our tests on 74 crystals, none a known magnet or with a U, 83 quadrupole couplings lay typically 10% from the measured ones, but small ones can be far off, and in four salts with nearly degenerate d orbitals Fe's Mössbauer splittings were mostly 1.6 to 3 times too large."}, "notes": ["The gradients are for atoms at rest. Vzz is the tensor's principal value of largest size. A coupling is the size of eQVzz/h, for the isotope's tabulated quadrupole moment Q (Stone, IAEA, INDC(NDS)-0833, 2021). A site's number counts its element's sites in the structure's order.", "The gradients are those of the magnetic state, whose order, uneven filling of the orbitals or slight distortion can give a site a gradient or an asymmetry that the structure's symmetry forbids. Where it makes a site's atoms differ, the largest is given. An NQR line leaves out the hyperfine field of that order, which would split it.", "The remaining notes are on the crystal's structure and ground state.", "r²SCAN can choose the wrong magnetic order, or give one to a crystal that really has none."], "caution": "Some of these results are doubtful; see the notes after them.", "values": {"sites": {"Sr1": {"Vzz_1e21_V_per_m2": 9.97, "asymmetry": 0.0, "Vzz_axis": "along c", "isotope": "87Sr", "quadrupole_coupling_size_MHz": 73.5, "highest_NQR_line_MHz": 12.2}, "Sr2": {"Vzz_1e21_V_per_m2": 4.46, "asymmetry": 0.27, "Vzz_axis": "towards a neighbouring F", "isotope": "87Sr", "quadrupole_coupling_size_MHz": 32.9, "highest_NQR_line_MHz": 5.45}, "Sr3": {"Vzz_1e21_V_per_m2": 5.3, "asymmetry": 0.35, "Vzz_axis": "towards a neighbouring F", "isotope": "87Sr", "quadrupole_coupling_size_MHz": 39.1, "highest_NQR_line_MHz": 6.44}, "Y1": {"Vzz_1e21_V_per_m2": 4.99, "asymmetry": 0.19}, "Y2": {"Vzz_1e21_V_per_m2": 7.04, "asymmetry": 0.07}, "F1": {"Vzz_1e21_V_per_m2": -4.04, "asymmetry": 0.0}, "F2": {"Vzz_1e21_V_per_m2": 2.11, "asymmetry": 0.24}, "F3": {"Vzz_1e21_V_per_m2": 1.9, "asymmetry": 0.6}, "F4": {"Vzz_1e21_V_per_m2": -1.7, "asymmetry": 0.45}, "F5": {"Vzz_1e21_V_per_m2": 3.16, "asymmetry": 0.4}, "F6": {"Vzz_1e21_V_per_m2": 1.92, "asymmetry": 0.87}, "F7": {"Vzz_1e21_V_per_m2": 2.23, "asymmetry": 0.47}, "F8": {"Vzz_1e21_V_per_m2": 2.09, "asymmetry": 0.3}, "F9": {"Vzz_1e21_V_per_m2": -2.21, "asymmetry": 0.54}, "F10": {"Vzz_1e21_V_per_m2": 3.17, "asymmetry": 0.4}, "F11": {"Vzz_1e21_V_per_m2": 1.67, "asymmetry": 0.72}}}, "structure": {"cell": {"a": 14.385, "c": 9.89}, "sites": [["Sr", "3a", 0, 0, 0], ["Sr", "9b", 0.0097, 0.5752, 0.6802], ["Sr", "9b", 0.1007, 0.3427, 0.6718], ["Y", "9b", 0.0512, 0.1784, 0.3293], ["Y", "9b", 0.1827, 0.1302, 0.6896], ["F", "3a", 0, 0, 0.4016], ["F", "9b", 0.0208, 0.5776, 0.9317], ["F", "9b", 0.0288, 0.6035, 0.4287], ["F", "9b", 0.0407, 0.1441, 0.7699], ["F", "9b", 0.0512, 0.8382, 0.5096], ["F", "9b", 0.0508, 0.185, 0.0941], ["F", "9b", 0.0906, 0.3624, 0.9231], ["F", "9b", 0.1081, 0.3532, 0.4192], ["F", "9b", 0.1525, 0.1092, 0.2484], ["F", "9b", 0.1718, 0.4542, 0.1748], ["F", "9b", 0.1878, 0.1362, 0.9245]], "relaxed_in": "r²SCAN", "starting_structure": "a guess, made by putting other elements into another crystal's structure, and relaxing or resizing it with learned potentials"}, "ground_state": {"method": "r²SCAN", "program": "dft", "energy_above_hull_meV_per_atom": 11, "magnetic_order": "ferromagnetic", "kind_of_order_is_decided_in_this_method": false}, "notes_on_the_results": {"notes": ["Where the asymmetry is near 1, Vzz's sign and axis say little.", "The remaining notes are on the crystal's structure and ground state.", "The crystal's relaxation moved far from the starting structure.", "The magnetic order is undecided, since no order with opposed spins was tried.", "Where a spin is spread over several atoms, as here, the gap in r²SCAN was typically about half of HSE06's in our tests."]}, "run_times": {"this_property": ["r²SCAN single point with electric field gradients (44 atoms, 80 k-points, spin-polarised): 62 s on 16 vCPUs (AMD EPYC)."]}}